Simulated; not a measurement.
{"formula": "NaMgMnBr5", "space_group": "C2/c", "property": "refractive index and optical absorption", "method": {"name": "r²SCAN+U+rVV10 by independent particles, moved to HSE06's gap, without excitons, local fields, phonons or spin–orbit coupling", "program": "dft", "known_error": "We have no test on magnets, and in our tests on 54 other crystals with direct gaps over 1.2 eV, it missed the refractive index measured below the gap by 3% on average."}, "notes": ["In a magnet one shift for all transitions is crude, and those within an ion's own shell, which colour many such crystals, are missing.", "The onsets share the error of HSE06's gap. We have no test on such salts of divalent manganese, and in our tests on ten ionic halides without moments, to which it gave 4 to 6 eV, HSE06 was 1.1 to 2.6 eV narrower than the measured band gap.", "The remaining notes are on the crystal's structure and ground state.", "In our tests on five chlorides and bromides, the gap in r²SCAN with a U was up to 1.5 eV too narrow.", "r²SCAN+U+rVV10 can choose the wrong magnetic order, or give one to a crystal that really has none."], "structure": {"cell": {"a": 8.69, "b": 11.89, "c": 9.661, "beta": 111.91}, "sites": [["Na", "4e", 0, 0.3479, 0.25], ["Mg", "4a", 0, 0, 0], ["Mn", "4e", 0, 0.686, 0.25], ["Br", "4e", 0, 0.0901, 0.25], ["Br", "8f", 0.1427, 0.193, 0.6242], ["Br", "8f", 0.1835, 0.4367, 0.9566]], "relaxed_in": "r²SCAN+U+rVV10 (U = 1.7 eV on Mn)", "starting_structure": "a calculated one from the Alexandria database"}, "values": {"refractive_index_at_long_wavelengths": 1.8, "electronic_permittivity": 3.23, "refractive_index_at_589_nm": 1.83, "refractive_index_at_589_nm_by_polarisation": {"along a": 1.82, "along b": 1.84, "perpendicular to the ab plane": 1.85}, "birefringence_at_long_wavelengths": 0.021, "birefringence_at_589_nm": 0.024, "abbe_number": 30, "onset_of_direct_absorption_at_1_per_μm_eV": 4.8, "onset_above_band_gap_eV": 0.1, "onset_of_direct_absorption_at_10_per_μm_eV": 5.29, "direct_absorption_at_589_nm_per_μm": 0, "efficiency_of_an_ideal_solar_cell_0.5_μm_thick_by_direct_absorption_percent": 0.0}, "ground_state": {"method": "r²SCAN+U+rVV10", "program": "dft", "energy_above_hull_meV_per_atom": 86, "magnetic_order": "antiferromagnetic"}, "notes_on_the_results": {"notes": ["Every transition is moved up by 0.57 eV, which makes the least direct gap 4.71 eV, as in HSE06. That is also its band gap, to within 0.02 eV.", "The transition across r²SCAN+U+rVV10's least direct gap is allowed: its Kane energy 2|p|²/m is 2.03 eV, as a mean over polarisations. Another strong transition lies only 0.13 eV higher, and isn't counted.", "Some polarisation reaches 1 per μm at 4.72 eV, and at 4.96 eV all of them do, a spread of 0.24 eV. The first polarisation lies at 55° from c and the last along b, 90° apart.", "Up to 12 eV, the mean ε₂, smoothed by 0.1 eV, has peaks of 4.7 at 8.4 eV and 4.9 at 9.6 eV."]}, "run_times": {"this_property": ["HSE06 single point with band energies (32 atoms, 6 k-points, bands at 6 k-points, spin-polarised): 71 s on 32 vCPUs (Intel Xeon).", "r²SCAN+U+rVV10 single point with independent-particle optics (32 atoms, 48 k-points, 24-point k-mesh for the optics, 321 bands, k·p interpolation between the k-points, spin-polarised): 6.8 min on 16 vCPUs (Intel Xeon).", "r²SCAN+U+rVV10 single point with independent-particle optics (32 atoms, 48 k-points, 1 k-point for the optics, 99 empty bands, spin-polarised): 2.0 min on 16 vCPUs (Intel Xeon).", "Together these used 3.0 vCPU-hours."]}}